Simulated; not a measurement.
{"formula": "EuMg2Sb2", "space_group": "P-3m1", "property": "magnetic order and moments", "units": {"net spin moment": "μB per formula unit", "spin moment of Eu": "μB"}, "notes": ["An atom's calculated moment is the spin within a sphere whose radius is about 0.4 of its shortest bond. That isn't what is measured: in an ionic crystal it leaves out part of the ion's spin, a tenth in one test. So no difference from a measured moment is worked out.", "The measured volume is a single paper's, mostly at room temperature, and other papers' can differ from it by 1 or 2%.", "A ground state's magnetic order is among collinear orders.", "A ground state's net spin moment is of the spins alone.", "A ground state's spin moment of Eu is of the spin within an atomic sphere.", "A hybrid's magnetic order is among a few collinear orders from r²SCAN's search.", "The starting structure is a measured one from the Crystallography Open Database, with 5 atoms in the primitive cell.", "Each ground state has the lowest of a few collinear magnetic orders, which needn't be the real crystal's.", "A method without structure_from relaxed the crystal itself. Its time sums all of its runs on this crystal, with any search of magnetic orders. A method with structure_from starts from that ground state, whose runs its time leaves out, and so does one with relaxed_again_from, which then relaxes the crystal by its own method. Runs on elements and free atoms, which many crystals share, are mostly left out too. Machines differ, so like runs' times can differ severalfold. K-points are counted before symmetry."], "calculated": {"the local density approximation": [{"method": "LDA", "program": "our DFT code", "qualified_as": {"magnetic order": "undecided"}, "values": {"magnetic order": "ferromagnetic", "net spin moment": 6.99, "spin moment of Eu": 6.81}, "vCPU_hours": 0.31, "longest_run": "Our DFT code, LDA single point with band energies (5 atoms, 900 k-points, bands at 667 k-points, spin-polarised): 24 s on 16 vCPUs (AMD EPYC)"}], "GGAs": [{"method": "BLYP", "program": "our DFT code", "qualified_as": {"magnetic order": "undecided"}, "values": {"magnetic order": "ferromagnetic", "net spin moment": 7.0, "spin moment of Eu": 6.91}, "vCPU_hours": 0.49, "longest_run": "Our DFT code, BLYP single point with band energies (5 atoms, 864 k-points, bands at 584 k-points, spin-polarised): 62 s on 16 vCPUs (Intel Xeon)"}, {"method": "PBE", "program": "our DFT code", "qualified_as": {"magnetic order": "undecided"}, "values": {"magnetic order": "ferromagnetic", "net spin moment": 7.0, "spin moment of Eu": 6.87}, "vCPU_hours": 0.58, "longest_run": "Our DFT code, PBE single point (20 atoms, 128 k-points, spin-polarised, light settings): 64 s on 16 vCPUs (Intel Xeon)"}, {"method": "PBEsol", "program": "our DFT code", "qualified_as": {"magnetic order": "undecided"}, "values": {"magnetic order": "ferromagnetic", "net spin moment": 7.0, "spin moment of Eu": 6.83}, "vCPU_hours": 0.38, "longest_run": "Our DFT code, PBEsol single point (20 atoms, 128 k-points, spin-polarised, light settings): 26 s on 16 vCPUs (Intel Xeon)"}, {"method": "revPBE", "program": "our DFT code", "qualified_as": {"magnetic order": "undecided"}, "values": {"magnetic order": "ferromagnetic", "net spin moment": 7.0, "spin moment of Eu": 6.89}, "vCPU_hours": 0.4, "longest_run": "Our DFT code, revPBE single point (20 atoms, 128 k-points, spin-polarised, light settings): 17 s on 16 vCPUs (AMD EPYC)"}, {"method": "RPBE", "program": "our DFT code", "qualified_as": {"magnetic order": "undecided"}, "values": {"magnetic order": "ferromagnetic", "net spin moment": 7.0, "spin moment of Eu": 6.89}, "vCPU_hours": 0.27, "longest_run": "Our DFT code, RPBE single point (5 atoms, 864 k-points, spin-polarised): 13 s on 4 vCPUs (AMD EPYC)"}], "GGAs with dispersion forces": [{"method": "PBE+D3", "program": "our DFT code", "qualified_as": {"magnetic order": "undecided"}, "values": {"magnetic order": "ferromagnetic", "net spin moment": 7.0, "spin moment of Eu": 6.84}, "vCPU_hours": 0.38, "longest_run": "Our DFT code, PBE+D3 single point (20 atoms, 128 k-points, spin-polarised, light settings): 29 s on 16 vCPUs (AMD EPYC)"}, {"method": "revPBE+D3", "program": "our DFT code", "qualified_as": {"magnetic order": "undecided"}, "values": {"magnetic order": "ferromagnetic", "net spin moment": 7.0, "spin moment of Eu": 6.83}, "vCPU_hours": 0.38, "longest_run": "Our DFT code, revPBE+D3 single point (20 atoms, 128 k-points, spin-polarised, light settings): 31 s on 16 vCPUs (Intel Xeon)"}], "meta-GGAs": [{"method": "LAK", "program": "VASP 6.6.1", "qualified_as": {"magnetic order": "undecided", "net spin moment": "in its own antiferromagnetic order"}, "values": {"magnetic order": "antiferromagnetic", "net spin moment": 0.0, "spin moment of Eu": 6.96}}, {"method": "r²SCAN", "program": "our DFT code", "qualified_as": {"magnetic order": "undecided", "net spin moment": "in its own antiferromagnetic order"}, "values": {"magnetic order": "antiferromagnetic", "net spin moment": 0.0, "spin moment of Eu": 6.93}, "vCPU_hours": 0.6, "longest_run": "Our DFT code, r²SCAN single point (10 atoms, 432 k-points, spin-polarised): 48 s on 16 vCPUs (Intel Xeon)"}, {"method": "r²SCAN", "program": "ABINIT 10.8.3", "qualified_as": {"magnetic order": "undecided"}, "values": {"magnetic order": "ferromagnetic", "net spin moment": 7.0, "spin moment of Eu": 6.88}}, {"method": "r²SCAN+D3", "program": "our DFT code", "qualified_as": {"magnetic order": "undecided", "net spin moment": "in its own antiferromagnetic order"}, "values": {"magnetic order": "antiferromagnetic", "net spin moment": 0.0, "spin moment of Eu": 6.92}, "vCPU_hours": 0.32, "longest_run": "Our DFT code, r²SCAN+D3 single point (10 atoms, 432 k-points, spin-polarised): 16 s on 16 vCPUs (AMD EPYC)"}, {"method": "r²SCAN+D4", "program": "our DFT code", "qualified_as": {"magnetic order": "undecided", "net spin moment": "in its own antiferromagnetic order"}, "values": {"magnetic order": "antiferromagnetic", "net spin moment": 0.0, "spin moment of Eu": 6.92}, "vCPU_hours": 0.4, "longest_run": "Our DFT code, r²SCAN+D4 single point (10 atoms, 144 k-points, spin-polarised, light settings): 18 s on 16 vCPUs (Intel Xeon)"}, {"method": "r²SCAN+rVV10", "program": "our DFT code", "qualified_as": {"magnetic order": "undecided", "net spin moment": "in its own antiferromagnetic order"}, "values": {"magnetic order": "antiferromagnetic", "net spin moment": 0.0, "spin moment of Eu": 6.92}, "vCPU_hours": 0.55, "longest_run": "Our DFT code, r²SCAN+rVV10 single point (20 atoms, 128 k-points, spin-polarised, light settings): 24 s on 16 vCPUs (Intel Xeon)"}], "hybrid functionals": [{"method": "B3LYP", "program": "our DFT code", "qualified_as": {"magnetic order": "undecided", "net spin moment": "in its own antiferromagnetic order"}, "values": {"magnetic order": "antiferromagnetic", "net spin moment": 0.0, "spin moment of Eu": 6.97}, "vCPU_hours": 2.3, "longest_run": "Our DFT code, B3LYP single point (10 atoms, 36 k-points, spin-polarised): 1.7 min on 16 vCPUs (Intel Xeon)"}, {"method": "HSE06", "program": "our DFT code", "qualified_as": {"magnetic order": "undecided", "net spin moment": "in its own antiferromagnetic order"}, "values": {"magnetic order": "antiferromagnetic", "net spin moment": 0.0, "spin moment of Eu": 6.97}, "vCPU_hours": 2.6, "longest_run": "Our DFT code, HSE06 single point (10 atoms, 36 k-points, spin-polarised): 2.3 min on 16 vCPUs (AMD EPYC)"}, {"method": "HSE06+D3", "program": "our DFT code", "qualified_as": {"magnetic order": "undecided", "net spin moment": "in its own antiferromagnetic order"}, "values": {"magnetic order": "antiferromagnetic", "net spin moment": 0.0, "spin moment of Eu": 6.95}, "vCPU_hours": 3.6, "longest_run": "Our DFT code, HSE06+D3 relaxation (10 atoms, 36 k-points, spin-polarised, 5 steps): 2.1 min on 16 vCPUs (Intel Xeon)"}, {"method": "HSEsol", "program": "our DFT code", "qualified_as": {"magnetic order": "undecided", "net spin moment": "in its own antiferromagnetic order"}, "values": {"magnetic order": "antiferromagnetic", "net spin moment": 0.0, "spin moment of Eu": 6.96}, "vCPU_hours": 4.2, "longest_run": "Our DFT code, HSEsol relaxation (10 atoms, 36 k-points, spin-polarised, 4 steps): 4.0 min on 16 vCPUs (AMD EPYC)"}, {"method": "PBE0", "program": "our DFT code", "qualified_as": {"magnetic order": "undecided", "net spin moment": "in its own antiferromagnetic order"}, "values": {"magnetic order": "antiferromagnetic", "net spin moment": 0.0, "spin moment of Eu": 6.97}, "vCPU_hours": 2.0, "longest_run": "Our DFT code, PBE0 single point (10 atoms, 36 k-points, spin-polarised): 75 s on 16 vCPUs (AMD EPYC)"}, {"method": "r²SCAN0", "program": "our DFT code", "qualified_as": {"net spin moment": "in its own antiferromagnetic order"}, "values": {"magnetic order": "antiferromagnetic", "net spin moment": 0.0, "spin moment of Eu": 6.99}, "vCPU_hours": 2.8, "longest_run": "Our DFT code, r²SCAN0 relaxation (10 atoms, 36 k-points, spin-polarised, 4 steps): 3.7 min on 16 vCPUs (Intel Xeon)"}, {"method": "r²SCANh", "program": "our DFT code", "qualified_as": {"net spin moment": "in its own antiferromagnetic order"}, "values": {"magnetic order": "antiferromagnetic", "net spin moment": 0.0, "spin moment of Eu": 6.96}, "vCPU_hours": 1.7, "longest_run": "Our DFT code, r²SCANh single point (10 atoms, 36 k-points, spin-polarised): 70 s on 16 vCPUs (AMD EPYC)"}]}, "without_a_value": [{"methods": ["AM05 in VASP", "BEEF-vdW in VASP", "vdW-DF2 in VASP", "rev-vdW-DF2 in VASP", "optB86b-vdW in VASP", "optB88-vdW in VASP", "vdW-DF-cx in VASP", "vdW-DF3-opt2 in VASP", "rVV10 in VASP", "PBEsol in VASP", "r²SCAN in VASP", "PBE in VASP"], "why": "It gave no result. The electrons did not reach self-consistency."}, {"methods": ["SCAN in VASP"], "why": "Our set-up doesn't run it."}, {"methods": ["revTPSS in VASP"], "why": "Our set-up doesn't run it."}, {"methods": ["MS2 in VASP"], "why": "Our set-up doesn't run it."}, {"methods": ["r²SCAN-L in VASP"], "why": "Our set-up doesn't run it."}, {"methods": ["OFR2 in VASP"], "why": "Our set-up doesn't run it."}, {"methods": ["linear response for U and V", "linear response for U and V in r²SCAN"], "why": "Our set-up doesn't run it: Linear response is set up here to give a U to the d shells of Sc to Cu, Y to Ag and Hf to Au, and this crystal has none of those."}]}